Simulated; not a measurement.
{"formula": "HfPdGa2", "space_group": "Pnma", "property": "plasma frequency and Fermi velocity", "method": {"name": "r²SCAN", "program": "The DFT code and BoltzTraP2 26.3.1", "known_error": "In our tests on 28 metals, its plasma frequencies missed the measured ones by 13% in the median and were mostly too high, most of all in the magnets Fe and FeSn, at 1.7 and 2.6 times the measured."}, "notes": ["BoltzTraP2 interpolated the bands from 13674 irreducible k-points. The sums over the Fermi surface are at 300 K, without spin–orbit coupling. The plasma frequency is Drude's, unscreened. All electrons are taken to have one mean free path λ, which isn't calculated. Correlations that make electrons heavier are left out."], "caution": "Some of these results are doubtful; see the notes after them.", "structure": {"cell": {"a": 6.555, "b": 4.067, "c": 9.831}, "sites": [["Hf", "4c", 0.2469, 0.25, 0.1803], ["Pd", "4c", 0.4318, 0.25, 0.9052], ["Ga", "4c", 0.0528, 0.25, 0.8377], ["Ga", "4c", 0.2837, 0.25, 0.4693]], "relaxed_in": "r²SCAN", "starting_structure": "a calculated one from the Alexandria database"}, "values": {"plasma_frequency_eV": 1.49, "rms_fermi_velocity_1e5_m_per_s": 3.14, "resistivity_times_mean_free_path_1e-16_ohm_m2": 78.6, "lowest_plasma_frequency_eV": 1.23, "highest_plasma_frequency_eV": 1.84, "resistivity_times_mean_free_path_along_best_axis_1e-16_ohm_m2": 56.4, "resistivity_times_mean_free_path_along_worst_axis_1e-16_ohm_m2": 98.3}, "ground_state": {"method": "r²SCAN", "program": "dft", "energy_above_hull_meV_per_atom": 0, "magnetic_order": "none"}, "notes_on_the_results": {"notes": ["The plasma frequency is 1.84 eV along b, 1.33 along a and 1.23 along c, with a root mean square of 1.49. On their own k-mesh, these sums have 0.14 states per eV and atom at the Fermi level.", "The resistivity times λ is 56.4 × 10⁻¹⁶ Ω m² along b, 97.1 along c and 98.3 along a, with a harmonic mean of 78.6.", "In this method it has few carriers, whose number rests on a slight overlap of the bands, so these figures are only rough."]}, "run_times": {"this_property": ["r²SCAN single point with band energies, 32 runs (16 atoms, 168 k-points): from 15 s (bands at 65 k-points) to 2.2 min (bands at 1,111 k-points) on 16 vCPUs, summing to 39 min.", "BoltzTraP2, band interpolation and Boltzmann transport, 5 runs (16 atoms, 8 bands): from 3 s (65 irreducible k-points) to 46 s (2,429 irreducible k-points) on 4 vCPUs (AMD EPYC), summing to 66 s.", "BoltzTraP2, band interpolation and Boltzmann transport, 2 runs (16 atoms, 8 bands): 3.1 min (6,670 irreducible k-points) and 11 min (13,674 irreducible k-points) on 32 vCPUs (Intel Xeon).", "Together these used 18 vCPU-hours."]}}